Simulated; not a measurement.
{"formula": "Cs2Sr3I8", "space_group": "C2/m", "property": "effective masses", "method": {"name": "r²SCAN+rVV10 without spin–orbit coupling or phonons, as the bare bands' conductivity masses, averaged over each edge's carriers at 300 K", "program": "The DFT code and BoltzTraP2 26.3.1", "known_error": "We have no test on bands as narrow as its holes', whose masses depend strongly on the functional, and whose real carriers often hop as small polarons, while in our tests the electrons' masses of 12 semiconductors were 8% off HSE06's."}, "notes": ["A carrier's mass is the harmonic mean over directions.", "The distance to the next band is the least at one k-point, among the states within 0.1 eV of the edge.", "Spin–orbit coupling on its heavy atoms can change the masses markedly.", "Values are capped at 50 mₑ. A heavier mass is only rough, and the interpolation's noise can make it far too light.", "Coordinates of k are in the reciprocal axes of the conventional cell.", "The remaining notes are on the crystal's structure and ground state.", "The gap of a halide in r²SCAN+rVV10 is typically 25 to 35% too narrow, by our tests.", "With spin–orbit coupling a gap in r²SCAN+rVV10 is usually too narrow, so it needn't be nearer the real one than the gap without."], "caution": "Some of these results are doubtful; see the notes after them.", "structure": {"cell": {"a": 18.334, "b": 9.583, "c": 8.33, "beta": 107.9}, "sites": [["Cs", "4i", 0.2623, 0, 0.8312], ["Sr", "2a", 0, 0, 0], ["Sr", "4h", 0, 0.2588, 0.5], ["I", "4i", 0.1029, 0, 0.403], ["I", "4i", 0.3827, 0, 0.5383], ["I", "8j", 0.1038, 0.2364, 0.8959]], "relaxed_in": "r²SCAN+rVV10", "starting_structure": "a calculated one from the Alexandria database"}, "values": {"electron_mass_mₑ": 0.43, "electron_masses_by_direction_mₑ": {"along b": 0.34, "normal to the ab plane": 0.48, "along a": 0.52}, "electron_density_of_states_mass_mₑ": 0.41, "effective_density_of_conduction_states_at_300_K_per_cm3": 6.7e+18, "conduction_bottom_at": "Γ", "distance_to_the_next_conduction_band_eV": 0.26, "hole_mass_mₑ": 8.9, "hole_masses_by_direction_mₑ": {"along b": 4.5, "along c": 10, "normal to the bc plane": "over 50"}, "hole_density_of_states_mass_mₑ": 8.5, "effective_density_of_valence_states_at_300_K_per_cm3": 6.2e+20, "valence_top_at": "zone-boundary point k = (0.5, 0.5, −0.5)", "distance_to_the_next_valence_band_eV": 0.0}, "ground_state": {"method": "r²SCAN+rVV10", "program": "dft", "energy_above_hull_meV_per_atom": 54, "magnetic_order": "none"}, "notes_on_the_results": {"notes": ["Holes, whose edge lies at the zone-boundary point k = (0.5, 0.5, −0.5): 4.54 mₑ along b, 10.3 along c and 53 normal to the bc plane, with a harmonic mean of 8.93. Their density-of-states mass, with all bands and valleys, is 8.49 mₑ. At the edge's own wavevector, the next band lies 0.14 eV lower. Among the states within 0.1 eV of the edge, that vertical distance falls to zero.", "With spin–orbit coupling the valence top is at Γ, so the holes' masses may differ from these."]}, "run_times": {"this_property": ["r²SCAN+rVV10 single point with band energies, 6 runs (13 atoms, 16 k-points): from 9 s (bands at 25 k-points) to 55 s (bands at 194 k-points) on 16 vCPUs, summing to 3.0 min.", "BoltzTraP2, band interpolation and Boltzmann transport (13 atoms, 11 bands, 477 irreducible k-points): 16 s on 4 vCPUs (Intel Xeon).", "Together these used 50 vCPU-minutes."]}}